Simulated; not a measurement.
{"formula": "BiCoO(AsO4)", "space_group": "P-1", "property": "infrared spectrum", "method": {"name": "r²SCAN+U (U = 2.3 eV on Co), from the harmonic vibrations at Γ and the Born charges, with those charges from Berry phases, and with the electronic permittivity in HSE06", "program": "dft", "known_error": "In our tests of r²SCAN on 200 measured infrared and Raman lines of 41 crystals, half of the frequencies were within 1.6% and nine in ten within 7%, soft ones worst, but no intensity was compared with a measurement; none of those tests was on a magnet."}, "notes": ["By symmetry, the optical modes are 24Ag, seen in Raman spectra alone; and 21Au, seen in infrared spectra alone.", "Only a few kinds of bond are examined in naming a mode's motion, so it may also stretch others.", "The lines are at their harmonic, transverse frequencies. Stability away from Γ wasn't calculated. Intensities are areas, averaged over directions and for a mole of the formula as it's written. A relative one has the largest as 100, and is null where symmetry forbids the line. Only the main shares of the kinetic energy are given.", "The values leave out spin–orbit coupling.", "The remaining notes are on the crystal's structure and ground state.", "In our tests on oxides, the gap in r²SCAN with a U missed measured ones by 0.5 eV on average, and was about as often too wide as too narrow.", "With spin–orbit coupling a gap in r²SCAN+U is usually too narrow, so it needn't be nearer the real one than the gap without.", "r²SCAN+U can choose the wrong magnetic order, or give one to a crystal that really has none."], "caution": "Some of these results are doubtful; see the notes after them.", "structure": {"cell": {"a": 5.266, "b": 6.844, "c": 6.865, "alpha": 110.08, "beta": 108.23, "gamma": 96.34}, "sites": [["Bi", "2i", 0.0892, 0.2609, 0.0271], ["Co", "2i", 0.3343, 0.8721, 0.7292], ["As", "2i", 0.3456, 0.3164, 0.6113], ["O", "2i", 0.0855, 0.2782, 0.3713], ["O", "2i", 0.2282, 0.1579, 0.7243], ["O", "2i", 0.2689, 1.0047, 0.0455], ["O", "2i", 0.3673, 0.7445, 0.4237], ["O", "2i", 0.4271, 0.5794, 0.7903]], "relaxed_in": "r²SCAN+U (U = 2.3 eV on Co)", "starting_structure": "a calculated one from the Materials Project"}, "values": {"infrared_active_lines": 21, "strongest_line_cm-1": 770, "its_intensity_km_per_mol": 778, "total_intensity_km_per_mol": 5642, "highest_polar_longitudinal_frequency_cm-1": 879, "lines": [{"frequency_cm-1": 62, "symmetry": "Ag", "relative_intensity": null, "raman_active": true, "kinetic_energy": "Bi 83%"}, {"frequency_cm-1": 84, "symmetry": "Ag", "relative_intensity": null, "raman_active": true, "kinetic_energy": "Bi 93%"}, {"frequency_cm-1": 97, "symmetry": "Au", "relative_intensity": 12, "raman_active": false, "kinetic_energy": "Bi 43%, O 31%, As 18%"}, {"frequency_cm-1": 110, "symmetry": "Ag", "relative_intensity": null, "raman_active": true, "kinetic_energy": "As 46%, O 45%", "motion": "shifts AsO₄ groups"}, {"frequency_cm-1": 112, "symmetry": "Au", "relative_intensity": 12, "raman_active": false, "kinetic_energy": "Bi 37%, Co 27%, O 21%"}, {"frequency_cm-1": 125, "symmetry": "Ag", "relative_intensity": null, "raman_active": true, "kinetic_energy": "Co 30%, Bi 25%, O 23%"}, {"frequency_cm-1": 135, "symmetry": "Ag", "relative_intensity": null, "raman_active": true, "kinetic_energy": "Co 34%, O 24%, Bi 23%"}, {"frequency_cm-1": 137, "symmetry": "Au", "relative_intensity": 14, "raman_active": false, "kinetic_energy": "Bi 40%, O 27%, As 24%"}, {"frequency_cm-1": 151, "symmetry": "Ag", "relative_intensity": null, "raman_active": true, "kinetic_energy": "O 45%, As 24%, Bi 17%"}, {"frequency_cm-1": 167, "symmetry": "Au", "relative_intensity": 9, "raman_active": false, "kinetic_energy": "Co 47%, O 44%"}, {"frequency_cm-1": 185, "symmetry": "Ag", "relative_intensity": null, "raman_active": true, "kinetic_energy": "Co 38%, O 36%, Bi 19%"}, {"frequency_cm-1": 188, "symmetry": "Ag", "relative_intensity": null, "raman_active": true, "kinetic_energy": "Co 33%, O 30%, Bi 19%"}, {"frequency_cm-1": 193, "symmetry": "Au", "relative_intensity": 25, "raman_active": false, "kinetic_energy": "O 47%, Co 34%"}, {"frequency_cm-1": 214, "symmetry": "Au", "relative_intensity": 24, "raman_active": false, "kinetic_energy": "O 54%, Co 35%"}, {"frequency_cm-1": 217, "symmetry": "Au", "relative_intensity": 7, "raman_active": false, "kinetic_energy": "O 85%", "motion": "turns AsO₄ groups"}, {"frequency_cm-1": 217, "symmetry": "Ag", "relative_intensity": null, "raman_active": true, "kinetic_energy": "Co 47%, O 42%"}, {"frequency_cm-1": 224, "symmetry": "Ag", "relative_intensity": null, "raman_active": true, "kinetic_energy": "O 55%, As 26%"}, {"frequency_cm-1": 236, "symmetry": "Ag", "relative_intensity": null, "raman_active": true, "kinetic_energy": "O 58%, Co 30%"}, {"frequency_cm-1": 240, "symmetry": "Au", "relative_intensity": 3, "raman_active": false, "kinetic_energy": "O 46%, Co 41%"}, {"frequency_cm-1": 254, "symmetry": "Au", "relative_intensity": 20, "raman_active": false, "kinetic_energy": "O 55%, Co 24%, As 20%"}, {"frequency_cm-1": 272, "symmetry": "Ag", "relative_intensity": null, "raman_active": true, "kinetic_energy": "O 80%", "motion": "stretches Co–O"}, {"frequency_cm-1": 307, "symmetry": "Au", "relative_intensity": 18, "raman_active": false, "kinetic_energy": "O 87%"}, {"frequency_cm-1": 311, "symmetry": "Au", "relative_intensity": 43, "raman_active": false, "kinetic_energy": "O 75%, As 21%"}, {"frequency_cm-1": 325, "symmetry": "Ag", "relative_intensity": null, "raman_active": true, "kinetic_energy": "O 82%, Co 15%", "motion": "stretches Co–O"}, {"frequency_cm-1": 337, "symmetry": "Ag", "relative_intensity": null, "raman_active": true, "kinetic_energy": "O 96%", "motion": "bends AsO₄ groups"}, {"frequency_cm-1": 368, "symmetry": "Ag", "relative_intensity": null, "raman_active": true, "kinetic_energy": "O 82%", "motion": "bends AsO₄ groups"}, {"frequency_cm-1": 377, "symmetry": "Au", "relative_intensity": 6, "raman_active": false, "kinetic_energy": "O 95%", "motion": "bends AsO₄ groups"}, {"frequency_cm-1": 400, "symmetry": "Au", "relative_intensity": 75, "raman_active": false, "kinetic_energy": "O 73%, As 23%", "motion": "bends AsO₄ groups"}, {"frequency_cm-1": 406, "symmetry": "Au", "relative_intensity": 19, "raman_active": false, "kinetic_energy": "O 89%", "motion": "bends AsO₄ groups"}, {"frequency_cm-1": 424, "symmetry": "Ag", "relative_intensity": null, "raman_active": true, "kinetic_energy": "O 85%", "motion": "bends AsO₄ groups"}, {"frequency_cm-1": 433, "symmetry": "Au", "relative_intensity": 70, "raman_active": false, "kinetic_energy": "O 84%", "motion": "bends AsO₄ groups"}, {"frequency_cm-1": 445, "symmetry": "Ag", "relative_intensity": null, "raman_active": true, "kinetic_energy": "O 85%", "motion": "bends AsO₄ groups"}, {"frequency_cm-1": 457, "symmetry": "Ag", "relative_intensity": null, "raman_active": true, "kinetic_energy": "O 91%", "motion": "bends AsO₄ groups"}, {"frequency_cm-1": 469, "symmetry": "Au", "relative_intensity": 15, "raman_active": false, "kinetic_energy": "O 92%", "motion": "stretches Co–O"}, {"frequency_cm-1": 479, "symmetry": "Ag", "relative_intensity": null, "raman_active": true, "kinetic_energy": "O 94%", "motion": "stretches Bi–O"}, {"frequency_cm-1": 523, "symmetry": "Au", "relative_intensity": 87, "raman_active": false, "kinetic_energy": "O 93%", "motion": "stretches Bi–O"}, {"frequency_cm-1": 593, "symmetry": "Ag", "relative_intensity": null, "raman_active": true, "kinetic_energy": "O 97%", "motion": "stretches Bi–O and Co–O"}, {"frequency_cm-1": 757, "symmetry": "Ag", "relative_intensity": null, "raman_active": true, "kinetic_energy": "O 81%, As 19%", "motion": "stretches As–O antisymmetrically"}, {"frequency_cm-1": 760, "symmetry": "Ag", "relative_intensity": null, "raman_active": true, "kinetic_energy": "O 82%, As 18%", "motion": "stretches As–O antisymmetrically"}, {"frequency_cm-1": 770, "symmetry": "Au", "relative_intensity": 100, "raman_active": false, "kinetic_energy": "O 82%, As 17%", "motion": "stretches As–O antisymmetrically"}, {"frequency_cm-1": 783, "symmetry": "Au", "relative_intensity": 74, "raman_active": false, "kinetic_energy": "O 86%", "motion": "stretches As–O antisymmetrically"}, {"frequency_cm-1": 815, "symmetry": "Ag", "relative_intensity": null, "raman_active": true, "kinetic_energy": "O 84%, As 16%", "motion": "stretches As–O antisymmetrically"}, {"frequency_cm-1": 815, "symmetry": "Au", "relative_intensity": 58, "raman_active": false, "kinetic_energy": "O 86%", "motion": "stretches As–O antisymmetrically"}, {"frequency_cm-1": 828, "symmetry": "Ag", "relative_intensity": null, "raman_active": true, "kinetic_energy": "O 95%", "motion": "stretches As–O"}, {"frequency_cm-1": 832, "symmetry": "Au", "relative_intensity": 33, "raman_active": false, "kinetic_energy": "O 91%", "motion": "stretches As–O"}]}, "ground_state": {"method": "r²SCAN+U", "program": "dft", "energy_above_hull_meV_per_atom": 0, "magnetic_order": "antiferromagnetic"}, "notes_on_the_results": {"notes": ["The field's k-mesh was a little too coarse. So HSE06's response is corrected by half of the change that PBEsol+U shows from that mesh to a converged one, since HSE06's electronic permittivity changed by about that share in our tests. Uncorrected, the mean electronic permittivity is 3.98. In our tests HSE06's electronic permittivity was 5% below the measured one in MnO, and 7 to 25% below PBEsol+U's in four oxides.", "The second strongest line, at 523 cm⁻¹, is 87% as strong as the strongest, so a small error could make them change places.", "The Born charges, as means over directions and each element's atoms, are 4.13 for Bi, 2.36 for Co, 3.80 for As and −2.06 for O. A line's dipole needn't follow from the mean Born charges, since their principal values run from 3.08 to 5.06 for Bi and from −3.53 to −1.03 for O.", "The remaining notes are on the crystal's structure and ground state.", "The ground state's band edges weren't searched for again with spin–orbit coupling, so its gap with that may be too wide."]}, "run_times": {"this_property": ["r²SCAN+U finite-difference Γ-point phonons with their ground state (32 atoms, 24 k-points, spin-polarised): 3.4 h on 16 vCPUs (AMD EPYC).", "r²SCAN+U single point with Berry-phase polarisation, 49 runs (32 atoms, 30 k-points, spin-polarised): 2.0 to 4.8 min each on 16 vCPUs (AMD EPYC), summing to 2.8 h.", "HSE06 single point (32 atoms, 6 k-points, spin-polarised): 6.7 min on 16 vCPUs (AMD EPYC).", "HSE06 DFPT permittivity and Born charges with their ground state (32 atoms, 6 k-points, spin-polarised): 46 min on 32 vCPUs (AMD EPYC).", "PBEsol+U single point, 3 runs (32 atoms, spin-polarised): from 10 s (24 k-points) to 25 s (96 k-points) on 16 vCPUs (AMD EPYC), summing to 48 s.", "PBEsol+U search for the lowest filling of the orbitals (32 atoms, 6 k-points, spin-polarised, light settings): 1.8 min on 4 vCPUs (AMD EPYC).", "PBEsol+U single point with band energies, 2 runs (32 atoms, 96 k-points, spin-polarised): 43 s (bands at 30 k-points) and 62 s (bands at 108 k-points) on 16 vCPUs (AMD EPYC).", "PBEsol+U DFPT permittivity and Born charges with their ground state (32 atoms, 6 k-points, spin-polarised): 3.5 min on 16 vCPUs (AMD EPYC).", "PBEsol+U DFPT permittivity and Born charges with their ground state (32 atoms, 40 k-points, 256-point k-mesh for the field's response in a reduced basis, spin-polarised): 30 min on 32 vCPUs (Intel Xeon).", "Together these used 144 vCPU-hours."]}}